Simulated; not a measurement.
{"formula": "Cr4Rh3Ir2", "space_group": "C2/m", "property": "electric field gradients and quadrupole couplings", "method": {"name": "r²SCAN", "program": "dft", "known_error": "These runs use the DFT code's usual PAW data, as the ground state did."}, "notes": ["The gradients are for atoms at rest. Vzz is the tensor's principal value of largest size. A coupling is the size of eQVzz/h, for the isotope's tabulated quadrupole moment Q (Stone, IAEA, INDC(NDS)-0833, 2021). A site's number counts its element's sites in the structure's order.", "Spin–orbit coupling is left out, which can move the gradients at and beside Ir. In our tests it moved some heavy elements' by next to nothing, and Bi's in Bi₂Se₃ by over half.", "The gradients are those of the magnetic state, whose order, uneven filling of the orbitals or slight distortion can give a site a gradient or an asymmetry that the structure's symmetry forbids. Where it makes a site's atoms differ, the largest is given. An NQR line leaves out the hyperfine field of that order, which would split it.", "The remaining notes are on the crystal's structure and ground state.", "r²SCAN can give a metal moments that are too large, or that the real one lacks, and can choose the wrong order.", "r²SCAN's large moments on Cr made several metals' volumes over 5% too large in our tests."], "values": {"sites": {"Cr1": {"Vzz_1e21_V_per_m2": 1.17, "asymmetry": 0.35, "isotope": "53Cr", "quadrupole_coupling_size_MHz": 4.23, "highest_NQR_line_MHz": 2.16}, "Cr2": {"Vzz_1e21_V_per_m2": -0.91, "asymmetry": 0.1, "isotope": "53Cr", "quadrupole_coupling_size_MHz": 3.29, "highest_NQR_line_MHz": 1.65}, "Rh1": {"Vzz_1e21_V_per_m2": 4.05, "asymmetry": 0.13}, "Rh2": {"Vzz_1e21_V_per_m2": -1.95, "asymmetry": 0.0}, "Ir": {"Vzz_1e21_V_per_m2": 6.44, "asymmetry": 0.26, "Vzz_axis": "at 38° to its shortest bond (to Cr)", "isotope": "191Ir", "quadrupole_coupling_size_MHz": 127, "highest_NQR_line_MHz": 64.2}}}, "structure": {"cell": {"a": 8.364, "b": 3.817, "c": 8.046, "beta": 107.25}, "sites": [["Cr", "4i", -0.0042, 0, 0.6711], ["Cr", "4i", 0.335, 0, 0.108], ["Rh", "2a", 0, 0, 0], ["Rh", "4i", 0.3341, 0, 0.4432], ["Ir", "4i", 0.3285, 0, 0.7762]], "relaxed_in": "r²SCAN", "starting_structure": "a calculated one from the Alexandria database"}, "ground_state": {"method": "r²SCAN", "program": "dft", "energy_above_hull_meV_per_atom": null, "magnetic_order": "antiferromagnetic"}, "notes_on_the_results": {"notes": ["By Löwdin's projections in the DFT code, Ir's d orbitals hold 7.95 electrons, and dxy + dx²−y² − (dxz + dyz)/2 − dz² is −0.02, with z along the axis of Vzz. These counts move charge from anions to cations, so they compare only between sites with like neighbours, and to about 0.03 electron. A positive imbalance makes Vzz more positive, but uneven p orbitals, which aren't counted, often outweigh it.", "The gradient at Ir is less sure than the known error says.", "At Cr1, Cr2, Rh1 and Rh2, a coarser mesh of k-points may change the gradient by up to a quarter, or by 0.04 × 10²¹ V/m² where it is small.", "The remaining notes are on the crystal's structure and ground state.", "We don't give the energy above the hull, which is in doubt."]}, "run_times": {"this_property": ["r²SCAN single point with electric field gradients (18 atoms, 960 k-points, spin-polarised): 5.0 min on 16 vCPUs (Intel Xeon).", "r²SCAN single point with electric field gradients on a coarser k-mesh as a check (18 atoms, 450 k-points, spin-polarised): 2.3 min on 16 vCPUs (Intel Xeon).", "r²SCAN single point (18 atoms, 450 k-points, spin-polarised): 70 s on 16 vCPUs (AMD EPYC).", "Together these used 2.3 vCPU-hours."]}}